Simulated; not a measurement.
{"formula": "Cs3Pb2MgBr9", "space_group": "P-3m1", "property": "refractive index and optical absorption", "method": {"name": "r²SCAN+rVV10 by independent particles, moved to HSE06's gap, without excitons, local fields, phonons or spin–orbit coupling", "program": "dft", "known_error": "In our tests on 54 crystals with direct gaps over 1.2 eV, it missed the refractive index measured below the gap by 3% on average, while Abbe numbers were about a quarter too high, and absorption near the edge was often only half the measured."}, "notes": ["If p, d or f levels of Pb form a band edge, spin–orbit coupling mixes them, which can shrink the spread between polarisations.", "The onsets share the error of HSE06's gap. In our tests on ten halides of Tl or Pb, HSE06 without spin–orbit coupling missed the measured gap by 0.3 eV on average, either way.", "In our tests on five halides of Tl or Pb, HSE06's gap with the coupling was 0.4 to 1.0 eV narrower than the measured one.", "The remaining notes are on the crystal's structure and ground state.", "Without spin–orbit coupling, the gap in r²SCAN+rVV10 of a halide of Tl or Pb is typically about 10% too narrow.", "With spin–orbit coupling a gap in r²SCAN+rVV10 is usually too narrow, so it needn't be nearer the real one than the gap without."], "caution": "Some of these results are doubtful; see the notes after them.", "values": {"refractive_index_at_long_wavelengths": 1.96, "electronic_permittivity": 3.85, "refractive_index_at_589_nm": 2.05, "birefringence_at_long_wavelengths": 0.001, "birefringence_at_589_nm": 0.002, "abbe_number": 14, "onset_of_direct_absorption_at_1_per_μm_eV": 3.61, "onset_above_band_gap_eV": 0.14, "onset_of_direct_absorption_at_10_per_μm_eV": 3.84, "direct_absorption_at_589_nm_per_μm": 0, "efficiency_of_an_ideal_solar_cell_0.5_μm_thick_by_direct_absorption_percent": 0.8}, "structure": {"cell": {"a": 8.055, "c": 9.853}, "sites": [["Cs", "1a", 0, 0, 0], ["Cs", "2d", "1/3", "2/3", 0.3359], ["Pb", "2d", "1/3", "2/3", 0.8191], ["Mg", "1b", 0, 0, 0.5], ["Br", "3e", 0.5, 0, 0], ["Br", "6i", 0.1553, 0.8447, 0.6555]], "relaxed_in": "r²SCAN+rVV10", "starting_structure": "a calculated one from the Alexandria database"}, "ground_state": {"method": "r²SCAN+rVV10", "program": "dft", "energy_above_hull_meV_per_atom": 31, "magnetic_order": "none"}, "notes_on_the_results": {"notes": ["Every transition is moved up by 0.32 eV, which makes the least direct gap 3.58 eV, as in HSE06. The band gap in HSE06 is 3.47 eV, and without phonons nothing is absorbed between the two.", "The transition across r²SCAN+rVV10's least direct gap, at Γ, is allowed: its Kane energy 2|p|²/m is 2.65 eV, as a mean over polarisations (0.00 across c and 7.9 along c).", "Some polarisation reaches 1 per μm at 3.58 eV, and at 3.78 eV all of them do, a spread of 0.20 eV. By axis, it is first reached at 3.78 eV across c and 3.58 eV along c.", "Up to 11 eV, the mean ε₂, smoothed by 0.1 eV, has peaks of 5.0 at 4.6 eV, 3.8 at 5.2 eV, 4.3 at 8.1 eV and 3.7 at 8.9 eV.", "Spin–orbit coupling, which is left out, narrows the least direct gap by 0.65 eV, and may move the onsets by as much. A solar cell's efficiency could be far from this one."]}, "run_times": {"this_property": ["HSE06 single point with band energies (15 atoms, 18 k-points, bands at 3 k-points): 27 s on 16 vCPUs (Intel Xeon).", "r²SCAN+rVV10 single point with independent-particle optics (15 atoms, 36 k-points, 158 bands, k·p interpolation between the k-points): 94 s on 4 vCPUs (Intel Xeon).", "r²SCAN+rVV10 single point with independent-particle optics (15 atoms, 36 k-points, 1 k-point for the optics, 38 empty bands): 45 s on 4 vCPUs (Intel Xeon).", "Together these used 16 vCPU-minutes."]}}